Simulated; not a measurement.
{"material": "amorphous Zr₅₇Si₃₅Al₈", "family": "amorphous metals", "design": {"base": "Zr", "second": "Si", "second_percent": 35, "third": "Al", "third_percent": 8, "fourth": null, "fourth_percent": 0}, "nominal_atomic_percent": {"Al": 8.0, "Si": 35.0, "Zr": 57.0}, "method": "The learned potential PET-MAD-S 1.6 cooled 6 melts of about 100 atoms (starting temperature 2500 to 2700 K) at 27 to 29 K/ps, with its pressure corrected to DFT's, to 45% of their starting temperature, and then to 300 K in a few ps. r²SCAN then relaxed each glass's atoms and volume at 0 K. So fast a quench leaves more disorder than a real glass has, and the composition may really crystallise or unmix. VASP then calculated the cells in r²SCAN at one k-point, without spin. A cell counts as relaxed if no force is over 0.15 eV/Å. For the moduli, our DFT code relaxed the atoms of each cell further, to a tolerance of 0.01 eV/Å, in r²SCAN at one k-point, at VASP's volume and with spin treated as in VASP. In the cells that gave moduli, no atom moved by more than 0.07 Å. Our DFT code then relaxed the atoms again under each of six strains, at ±1%. A cell gives no moduli if an atom then moves by over 0.15 Å. The cells that stay elastic may be stiffer than the others. A standard error from two or three cells can be far too small. One k-point is coarse for a metal, so a finer mesh could move the moduli either way. The moduli are Voigt's averages, an upper bound. Neighbours are counted within the mean of their solid-angle shells, and their means are over the atoms. The mean bond length averages each kind of bond's median. In the list of neighbours alone, the pairs of Zr with any metal are instead counted up to the first minimum in each pair's radial distribution function, pooled over our metallic glasses: 3.84 Å for Al–Zr and 4.18 Å for Zr–Zr. Those minima are broad, and cutoffs that were 0.1 Å shorter would lower the count around Zr by 2%. The longest of those pairs needn't touch. The solid-angle shells leave out a large atom's furthest neighbours, so the mean coordination number is under this list's average of 12.9, and the mean bond length is shorter than it would be over this list's pairs. Counts up to those minima weren't in the check against measurements. The formation energy is from the elements' crystals and molecules, whose runs had their own cutoff and k-meshes, with no correction.", "check_against_measurements": {"summary": "Against measurements on amorphous metals, this method's mean error, and its root-mean-square error in a change, were: density 3% high and 9% (31 cases); Young's modulus 9% low and 17% (58 cases, and 2 with no value). Over amorphous materials of all sorts, they were 1% high and 2% for 50 bond lengths, and 1% high and 13% for 53 coordination numbers. No formation energy or thermal conductivity was compared. Magnetisations were compared almost only for alloys rich in Fe, Co and Ni. The spins start parallel, so a dilute alloy can keep a moment here and really be no ferromagnet, as Co₄₅Y₅₅ did, with 0.12 T. Moduli for which DFT relaxed the atoms under strain, as here, weren't compared with measurements. In those that were, a learned potential proposed how the atoms shift, which relaxes them less fully, and so gives stiffer values. So this record's method is probably further below measured moduli, on average, than that comparison shows.", "properties": {"density": {"bar": "missed, with an error in a change of 9%, against a bar of 5.5% and 80% for predicting no change", "least_change_taken_as_resolved": "10%"}, "Young's modulus": {"bar": "unchecked", "least_change_taken_as_resolved": "22%"}}}, "caution": "Some of these results are doubtful; see the notes after them.", "density_g_per_cm3": {"mean": 5.53, "standard_error": 0.007, "cells": 6}, "youngs_modulus_gpa": {"mean": 124.743, "standard_error": 0.494, "cells": 3}, "mean_coordination": {"mean": 11.703, "standard_error": 0.031, "cells": 6}, "mean_bond_length_angstrom": {"mean": 3.007, "standard_error": 0.003, "cells": 6}, "formation_energy_ev_per_atom": {"mean": -0.596, "standard_error": 0.003, "cells": 6}, "reuss_lower_bound_on_youngs_modulus_gpa": 119.923, "neighbours": {"Al": {"Al": {"number": 0.625, "median_distance_angstrom": 2.77}, "Si": {"number": 2.5, "median_distance_angstrom": 2.704}, "Zr": {"number": 7.979, "median_distance_angstrom": 2.968}}, "Si": {"Al": {"number": 0.571, "median_distance_angstrom": 2.704}, "Si": {"number": 1.4, "median_distance_angstrom": 2.711}, "Zr": {"number": 7.762, "median_distance_angstrom": 2.827}}, "Zr": {"Al": {"number": 1.12, "median_distance_angstrom": 2.968}, "Si": {"number": 4.766, "median_distance_angstrom": 2.827}, "Zr": {"number": 9.193, "median_distance_angstrom": 3.41}}}, "notes_on_the_results": {"remarks": ["Cell 1 gave no elastic constants. An atom moved by over 0.15 Å under a strain of 1%, which doesn't count as elastic.", "Cell 3 gave no elastic constants. An atom moved by over 0.15 Å under a strain of 1%, which doesn't count as elastic.", "Cell 5 gave no elastic constants. An atom moved by over 0.15 Å under a strain of 1%, which doesn't count as elastic.", "For Si–Si, over half of the pairs counted lie more than 0.4 Å beyond the sum of their covalent radii, so the figures may take in near contacts as well as bonds."]}, "run_times": ["tight r²SCAN relaxation in our DFT code, 6 runs (100 atoms): 16 to 31 s each on 16 vCPUs (AMD EPYC, Intel Xeon).", "r²SCAN relaxations in our DFT code at a strain of each sign, 27 runs (100 atoms): 31 to 164 s each on 16 vCPUs (AMD EPYC, Intel Xeon)."]}